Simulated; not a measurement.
{"formula": "Ba5AgSi2", "space_group": "I4/mcm", "property": "relaxed structure and formation energy", "method": {"name": "r²SCAN", "program": "dft", "known_error": "On alloys and other crystals with few anions or none in our tests, it missed measured formation enthalpies by 0.05 eV per atom and volumes by 1.5% on average. Its competing phases and elements may have used any of our builds. Put on one zero, their energies agreed within 0.13 meV per atom in nine of ten, but about one magnetic run in fifty ended in another state."}, "notes": ["A learned potential took the relaxation's first steps, and DFT finished it. No distortion of lower symmetry was looked for, except any that an order of spins or orbitals brings, so the crystal may be unstable against one.", "The hull is built from a list of measured and predicted phases of these elements, in the same method. Most of those were relaxed by a learned potential and then loosely by DFT, which in a few left the potential's cell as it was.", "In our tests the cohesive energies of 22 transition metals missed by 0.4 eV per atom on average, and a compound carries its elements' errors in proportion.", "The states at the Fermi level are averaged over about 0.1 eV.", "A label such as Ba1 counts that element's sites, in the structure's order.", "The formation energy is relative to bcc Ba, fcc Ag and diamond Si.", "Our list of phases has no other structure of this formula, so none was compared."], "caution": "Some of these results are doubtful; see the notes after them.", "structure": {"cell": {"a": 8.562, "c": 17.257}, "sites": [["Ba", "4c", 0, 0, 0], ["Ba", "16l", 0.1765, 0.6765, 0.1361], ["Ag", "4a", 0, 0, 0.25], ["Si", "8h", 0.3985, 0.8985, 0]], "relaxed_in": "r²SCAN", "before_relaxation": {"source": "a calculated one from the Alexandria database", "space_group": "I4/mcm", "cell": {"a": 8.568, "c": 17.394}, "sites": [["Ba", "4c", 0, 0, 0], ["Ba", "16l", 0.1759, 0.6759, 0.1372], ["Ag", "4a", 0, 0, 0.25], ["Si", "8h", 0.3985, 0.8985, 0]]}}, "values": {"formation_energy_eV_per_atom": -0.352, "energy_above_hull_meV_per_atom": 51, "cohesive_energy_eV_per_atom": 3.15, "band_gap_eV": 0.0, "states_at_fermi_level_per_eV_per_atom": 0.66, "unenhanced_sommerfeld_coefficient_mJ_per_K2_per_mol_of_atoms": 1.54, "density_g_per_cm3": 4.47, "volume_Å3_per_atom": 39.53, "magnetic_order": "ferromagnetic", "kind_of_order_is_decided_in_this_method": false, "net_moment_μB_per_formula_unit": 0.46, "dimensions_of_bonding": 3, "is_polar": false, "nearest_neighbours_Å": {"Si–Si": 2.46, "Ba–Si": 3.41, "Ba–Ag": 3.72}, "neighbours": {"Ba1": "4 Si at 3.52 Å, 8 Ba at 3.93 Å and 2 Ag at 4.31 Å", "Ba2": "3 Si (2 at 3.41 and 1 at 3.57 Å), 2 Ag at 3.72 Å and 4 Ba (2 at 3.93, 1 at 4.28 and 1 at 4.31 Å)", "Ag": "10 Ba (8 at 3.72 and 2 at 4.31 Å)", "Si": "1 Si at 2.46 Å and 8 Ba (4 at 3.41, 2 at 3.52 and 2 at 3.57 Å)"}, "lowest_mixture_of_other_formulas": [{"formula": "Ba2Si", "space_group": "Pnma", "share_of_atoms": 0.75, "formation_energy_eV_per_atom": -0.448, "structure_is_from": "the Materials Project"}, {"formula": "BaAg", "space_group": "Pnma", "share_of_atoms": 0.25, "formation_energy_eV_per_atom": -0.267, "structure_is_from": "the Materials Project"}], "energy_above_that_mixture_meV_per_atom": 51}, "notes_on_the_results": {"notes": ["The relaxed crystal is itself among the listed phases, one from Alexandria.", "The magnetic order is undecided, since the lowest states are too close to rank with confidence. DFT often gives a metal weak moments that the real one lacks, so this one's may not be real."]}, "run_times": {"relaxation_and_ground_state": ["The learned potential PET-MAD, first guess at the structure, which DFT may not use (16 atoms): 12 s on 4 vCPUs (AMD EPYC).", "r²SCAN single point, 2 runs (16 atoms): 17 s (75 k-points, light settings) and 28 s (16 k-points, spin-polarised) on 4 vCPUs (AMD EPYC).", "r²SCAN single point, 7 runs (16 atoms, 75 k-points, spin-polarised, light settings): 12 to 33 s each on 16 vCPUs (AMD EPYC), summing to 2.6 min.", "r²SCAN relaxation, 5 runs (16 atoms): from 13 s (147 k-points, 2 steps) to 33 s (75 k-points, spin-polarised, 6 steps) on 16 vCPUs (AMD EPYC), summing to 1.7 min.", "r²SCAN single point with band energies (16 atoms, 147 k-points, bands at 61 k-points, spin-polarised): 57 s on 16 vCPUs (AMD EPYC).", "Together these used 88 vCPU-minutes."]}}